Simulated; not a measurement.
{"formula": "Ti5CrGa2", "space_group": "P-4m2", "property": "altermagnetism and spin splitting", "method": {"name": "r²SCAN", "program": "dft", "known_error": "Its classing of a given order agreed with a second analysis for all 137 antiferromagnets in our tests, so it is as sure as the calculated order and structure."}, "notes": ["The remaining notes are on the crystal's structure and ground state.", "r²SCAN puts the magnetic metals Cr, Fe and Co too low in energy beside many of their compounds, so one that has been made can seem unstable, most of all where that element is among its competing phases.", "r²SCAN can give a metal moments that are too large, or that the real one lacks, and can choose the wrong order."], "caution": "The crystal's structure or ground state is in some doubt; see the notes after the results.", "structure": {"cell": {"a": 5.014, "c": 5.047}, "sites": [["Ti", "1a", 0, 0, 0], ["Ti", "4k", 0.2485, 0.5, 0.2554], ["Cr", "1d", 0, 0, 0.5], ["Ga", "2g", 0, 0.5, 0.7502]], "relaxed_in": "r²SCAN", "starting_structure": "a calculated one from the Open Quantum Materials Database"}, "values": {"is_altermagnet": false, "largest_spin_moment_within_a_sphere_μB": 2.71}, "ground_state": {"method": "r²SCAN", "program": "dft", "energy_above_hull_meV_per_atom": 63, "magnetic_order": "antiferromagnetic"}, "notes_on_the_results": {"notes": ["In the calculated order, spins are opposed in half of the Cr–Cr pairs at 5.01 Å and in none at 5.05 Å. The real crystal's pattern can be another.", "It isn't an altermagnet, since a translation takes one spin's atoms to the other's, which makes the two spins' bands the same at every k-point. None of the orders that were searched is one.", "The remaining notes are on the crystal's structure and ground state.", "In its magnetic order, a distortion strains the crystal by up to 1.0%, which is averaged out in the structure that is given."]}}